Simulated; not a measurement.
{"formula": "Rb3Bi2Cl6F3", "space_group": "P-3m1", "property": "spin–orbit splittings at the band edges", "method": {"name": "r²SCAN with spin–orbit coupling", "program": "dft", "known_error": "In our tests on 11 semiconductors with no atom heavier than tellurium, r²SCAN's split-off energies were typically 5% under the measured ones (in Carrier and Wei, arXiv:cond-mat/0403409), while its gaps are usually too narrow, and its spin splittings have had only one test against measurement (Sakano et al., arXiv:1205.3005)."}, "notes": ["The bands, and so the gap, were made self-consistent with spin–orbit coupling, with no atom moved.", "The crystal has an inversion, which with time reversal keeps every level twofold, so no band's spins are split.", "The ground state's gap with the coupling is from another run, whose band edges were sought in another way.", "The remaining notes are on the crystal's structure and ground state.", "Without spin–orbit coupling, the gap in r²SCAN+rVV10 of a compound of Pb, Bi or Po can be far wider than the real one, as it is in PbTe and Bi₂Te₃.", "With spin–orbit coupling a gap in r²SCAN+rVV10 is usually too narrow, so it needn't be nearer the real one than the gap without."], "values": {"r²SCAN_gap_without_the_coupling_eV": 3.55, "r²SCAN_gap_with_the_coupling_eV": 2.73, "valence_top_at": "Γ", "conduction_bottom_at": "A", "valence_spin_splitting_meV": 0, "valence_spin_splitting_coefficient_α_eV_Å": 0, "conduction_spin_splitting_meV": 0, "conduction_spin_splitting_coefficient_α_eV_Å": 0}, "structure": {"cell": {"a": 7.141, "c": 8.57}, "sites": [["Rb", "1a", 0, 0, 0], ["Rb", "2d", "1/3", "2/3", 0.3636], ["Bi", "2d", "1/3", "2/3", 0.8637], ["Cl", "6i", 0.1648, 0.8352, 0.6822], ["F", "3e", 0.5, 0, 0]], "relaxed_in": "r²SCAN+rVV10", "starting_structure": "a calculated one, made by putting other elements into a structure from the Materials Project or the Crystallography Open Database and relaxing it with the learned potential PET-OMat"}, "ground_state": {"method": "r²SCAN+rVV10", "program": "dft", "energy_above_hull_meV_per_atom": 70, "magnetic_order": "none"}, "notes_on_the_results": {"notes": ["Without the coupling, the conduction edge at Γ has three levels within 1.00 eV. With it, the second pair of levels there lies 1.30 eV higher than the first, and the third 1.62 eV higher. The closest fit to one threefold level has a split-off energy of 1.10 eV. That doesn't count as a value, since levels so far apart may be unrelated, and fit by chance.", "Without the coupling, the valence edge isn't a threefold level that lies clear of the other bands, so it gets no split-off energy."]}, "run_times": {"this_property": ["r²SCAN single point, 2 runs (14 atoms): 7 s (36 k-points) and 13 s (135 k-points) on 4 vCPUs (Intel Xeon).", "r²SCAN single point with band energies, 2 runs (14 atoms, 36 k-points): 8 s (bands at 3 k-points) and 12 s (bands at 24 k-points) on 4 vCPUs (Intel Xeon).", "r²SCAN+SOC single point with band energies (14 atoms, 36 k-points, with a search for the band edges over many further k-points): 14 s on 16 vCPUs (Intel Xeon).", "Together these used 6.4 vCPU-minutes."]}}